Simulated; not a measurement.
{"formula": "Ba2Pd6InSi", "space_group": "R-3m", "property": "orbital make-up of the electronic states", "method": {"name": "r²SCAN, with Löwdin's projections of the states", "program": "our DFT code", "known_error": "In our tests on 61 crystals, our DFT code and VASP agreed within 0.05 eV on a centre and 1 point on a share nine times in ten, but another choice of orbitals often changes a share by 10 to 60% of itself, and typically moves a centre by 0.1 eV, or by 0.3 for an early metal's d and 0.7 for a metal's p."}, "notes": ["Our DFT code projects the states on free atoms' orbitals, made orthogonal by Löwdin's method, and our own script averages over energy, so counts and shares are approximate.", "A shell's centre is the mean energy of the middle 80% of its filled states, over all its element's atoms, and its marks are the means around their 10% and 90% points. Its count includes its share of the bonds, so a formally empty shell has one too.", "Energies are from the Fermi level, and states are counted down to −12 eV, or −17 for Ba 5p, In 5s, In 5p and Si 3p. A shell may have gaps between its marks, so its centre is a mean and needn't be a level. Weight in a distant band can pull a mark far out, and the centre too.", "Densities of states are of both spins, and are converged to about 5%, except beside narrow peaks and in dips. Those at the Fermi level are averaged over about 0.1 eV, so beside a steep edge they take in its tail.", "The rest of the states lies in shells that aren't named, such as most elements' outer s, or in no orbital, as between the atoms. Most metals' empty p shells aren't projected on, so their neighbours' counts and shares take in part of that weight.", "The empty d shell of Ba is projected on for the shares, and not for the counts.", "The d shell of Ba is wide enough to take in part of the neighbours' states, so its weight at the Fermi level can be too high.", "These states are calculated without spin–orbit coupling, which would split Ba 5p and In 5p."], "structure": {"cell": {"a": 6.616, "c": 17.868}, "sites": [["Ba", "6c", 0, 0, 0.2832], ["Pd", "18h", 0.1394, 0.8606, 0.1201], ["In", "3a", 0, 0, 0], ["Si", "3b", 0, 0, 0.5]], "relaxed_in": "r²SCAN", "starting_structure": "a calculated one from the Alexandria database"}, "values": {"filled_shells": {"Ba 5p": {"electrons_per_atom": 6.0, "centre_eV": -13.81, "lower_mark_eV": -14.0, "upper_mark_eV": -13.6}, "Pd 4d": {"electrons_per_atom": 9.5, "centre_eV": -2.81, "lower_mark_eV": -4.4, "upper_mark_eV": -1.5}, "In 5s": {"electrons_per_atom": 1.3, "centre_eV": -6.08, "lower_mark_eV": -6.9, "upper_mark_eV": -2.5}, "In 5p": {"electrons_per_atom": 2.4, "centre_eV": -2.35, "lower_mark_eV": -5.0, "upper_mark_eV": -0.6}, "Si 3p": {"electrons_per_atom": 2.9, "centre_eV": -3.51, "lower_mark_eV": -5.5, "upper_mark_eV": -0.3}}, "states_at_the_fermi_level_per_eV_per_atom": 0.77, "mean_states_per_eV_per_atom_in_ranges_from_the_fermi_level": {"−1.5 to 0 eV": 0.53, "−0.3 to 0 eV": 0.38, "0 to 0.3 eV": 0.42, "0 to 1.5 eV": 0.43}, "shares_at_the_fermi_level_percent": {"Pd 4d": 37, "Si 3p": 23, "Ba 5d": 15, "In 5p": 8, "the rest": 16}, "states_at_the_fermi_level_per_eV_per_atom_of_its_element": {"Ba 5d": 0.58, "Pd 4d": 0.48, "In 5s": 0.028, "In 5p": 0.64, "Si 3p": 1.77}}, "ground_state": {"method": "r²SCAN", "program": "our DFT code", "energy_above_hull_meV_per_atom": 30, "magnetic_order": "none"}, "notes_on_the_results": {"notes": ["Within 1.5 eV of the Fermi level the density of states, per eV and atom and averaged over about 0.1 eV, is highest (1.38) at the lower end of that range. Within 1.5 eV of the Fermi level it is lowest (0.17) at +0.25 eV."]}, "run_times": {"this_property": ["Our DFT code, r²SCAN single point with density of states, 2 runs (10 atoms, 7×7×7 k-mesh, 12×12×12 k-mesh for the density of states): 20 to 23 s each on 16 vCPUs (AMD EPYC).", "Of these, the runs added for the analysis of the shells (methods run: r²SCAN) used 5.3 vCPU-minutes.", "Of these, the runs added for the analysis of the Fermi level (methods run: r²SCAN) used 6.1 vCPU-minutes.", "A calculation may also rest on runs that weren't added for it."]}}